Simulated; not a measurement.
{"formula": "LiCuHfSe3", "space_group": "P2_1/m", "property": "relaxed structure and formation energy", "method": {"name": "r²SCAN", "program": "dft", "known_error": "On compounds other than oxides and halides in our tests, it missed measured formation enthalpies by 0.06 eV per atom and volumes by 1.6% on average. Its competing phases and elements may have used any of our builds. Put on one zero, their energies agreed within 0.13 meV per atom in nine of ten, but about one magnetic run in fifty ended in another state."}, "notes": ["A learned potential took the relaxation's first steps, and DFT finished it. No distortion of lower symmetry was looked for, except any that an order of spins or orbitals brings, so the crystal may be unstable against one.", "The values with spin–orbit coupling rest on a further run, with no atom moved. All the others leave it out.", "The hull is built from a list of measured and predicted phases of these elements, in the same method. Most of those were relaxed by a learned potential and then loosely by DFT, which in a few left the potential's cell as it was.", "In our tests the cohesive energies of 22 transition metals missed by 0.4 eV per atom on average, and a compound carries its elements' errors in proportion.", "A label such as Se1 counts that element's sites, in the structure's order.", "The formation energy is relative to bcc Li, fcc Cu, hcp Hf and trigonal Se.", "Our list of phases has no other structure of this formula, so none was compared.", "r²SCAN puts Cu's and Ag's filled d levels too high, so such a compound's gap is typically 0.6 to 1.1 eV too narrow, and can close."], "caution": "Some of these results are doubtful; see the notes after them.", "values": {"formation_energy_eV_per_atom": -1.187, "energy_above_hull_meV_per_atom": 7, "cohesive_energy_eV_per_atom": 4.42, "band_gap_eV": 0.47, "gap_is_direct": false, "least_direct_gap_eV": 0.52, "density_g_per_cm3": 6.48, "volume_Å3_per_atom": 20.76, "magnetic_order": "none", "formation_energy_with_spin_orbit_eV_per_atom": -1.184, "band_gap_with_spin_orbit_eV": 0.47, "least_direct_gap_with_spin_orbit_eV": 0.52, "dimensions_of_bonding": 3, "is_polar": false, "nearest_neighbours_Å": {"Cu–Se": 2.39, "Hf–Se": 2.62, "Li–Se": 2.81}, "neighbours": {"Li": "6 Se (2 at 2.81, 2 at 2.86 and 2 at 3.08 Å) [LiSe₆ trigonal prism; 1 more Se at 3.66 Å]", "Cu": "4 Se (1 at 2.39, 2 at 2.46 and 1 at 2.56 Å), 2 Cu at 2.60 Å and 2 Hf at 3.04 Å [CuSe₄ tetrahedron, angles 99 to 118°]", "Hf": "6 Se at 2.62 to 2.81 Å and 2 Cu at 3.04 Å [HfSe₆ octahedron, angles 83 to 100°]", "Se1": "1 Cu at 2.39 Å, 2 Hf at 2.64 Å and 2 Li at 3.08 Å", "Se2": "3 Hf (2 at 2.71 and 1 at 2.81 Å) and 2 Li at 2.86 Å", "Se3": "3 Cu (2 at 2.46 and 1 at 2.56 Å), 1 Hf at 2.62 Å and 2 Li at 2.81 Å"}, "shortest_distances_of_other_pairs_Å": {"Li–Cu": 3.18, "Li–Hf": 3.77, "Li–Li": 3.77, "Hf–Hf": 3.77}, "lowest_mixture_of_other_formulas": [{"formula": "Cu2HfSe3", "space_group": "C2/m", "share_of_atoms": 0.5, "formation_energy_eV_per_atom": -0.857, "structure_is_by_analogy": true}, {"formula": "Li2HfSe3", "space_group": "C2/m", "share_of_atoms": 0.5, "formation_energy_eV_per_atom": -1.529, "structure_is_from": "Alexandria"}], "energy_above_that_mixture_meV_per_atom": 7}, "structure": {"cell": {"a": 7.508, "b": 3.769, "c": 9.091, "beta": 104.44}, "sites": [["Li", "2e", 0.2417, 0.25, 0.296], ["Cu", "2e", 0.0831, 0.25, 0.5897], ["Hf", "2e", 0.687, 0.25, 0.1755], ["Se", "2e", 0.0765, 0.25, 0.8513], ["Se", "2e", 0.5795, 0.25, 0.8563], ["Se", "2e", 0.7365, 0.25, 0.4712]], "relaxed_in": "r²SCAN", "before_relaxation": {"source": "a calculated one from the Alexandria database", "space_group": "P2_1/m", "cell": {"a": 7.503, "b": 3.775, "c": 9.144, "beta": 104.56}, "sites": [["Li", "2e", 0.2225, 0.25, 0.2915], ["Cu", "2e", 0.0854, 0.25, 0.591], ["Hf", "2e", 0.6844, 0.25, 0.1767], ["Se", "2e", 0.0762, 0.25, 0.8527], ["Se", "2e", 0.5824, 0.25, 0.8574], ["Se", "2e", 0.7328, 0.25, 0.4721]]}}, "notes_on_the_results": {"notes": ["With a gap as narrow as this crystal's, r²SCAN can put the wrong valley lowest, as it does in Ge.", "Through its 6 Se, Li shares faces with 2 Li, edges with 3 Cu and 2 Hf, and corners with 2 Cu and 8 Hf. Through its 4 Se, Cu shares edges with 3 Li, 2 Cu and 2 Hf, and corners with 2 Li, 2 Cu (Cu–Se–Cu 100°) and 1 Hf. Through its 6 Se, Hf shares edges with 2 Li, 2 Cu and 4 Hf, and corners with 8 Li and 1 Cu.", "No moments survive from a start with parallel spins.", "The band gap is indirect, from Γ to the zone-boundary point k = (0, 0, 0.5). The least direct gap lies at a point near k = (0.01, 0, −0.23). Here k is in the reciprocal axes of the conventional cell."]}, "run_times": {"relaxation_and_ground_state": ["The learned potential PET-MAD, first guess at the structure, which DFT may not use (12 atoms): 22 s on 4 vCPUs (Intel Xeon).", "r²SCAN single point, 4 runs (12 atoms): from 13 s (48 k-points) to 45 s (192 k-points) on 4 vCPUs (Intel Xeon), summing to 1.9 min.", "r²SCAN relaxation (12 atoms, 80 k-points, 8 steps): 29 s on 16 vCPUs (Intel Xeon).", "r²SCAN single point with band energies (12 atoms, 84 k-points, bands at 161 k-points): 15 s on 16 vCPUs (Intel Xeon).", "r²SCAN single point with band energies (12 atoms, 84 k-points, bands at 32 k-points): 32 s on 4 vCPUs (Intel Xeon).", "r²SCAN+SOC single point with band energies (12 atoms, 48 k-points, bands at 14 k-points): 18 s on 16 vCPUs (Intel Xeon).", "Together these used 28 vCPU-minutes."]}}